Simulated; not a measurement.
{"formula": "Sr3Gd4O9", "space_group": "R3", "property": "spontaneous polarisation and its reversal", "method": {"name": "r²SCAN, by the Berry phase along a path from a relaxed non-polar structure, at 0 K", "program": "The DFT code, with our own scripts for that structure, the path, the branch and the barrier", "known_error": "In our tests on 22 ferroelectric phases, the polarisation at 0 K was typically 28% from the one measured at finite temperature and usually too high, by half or more in all five with barriers under 5 meV per atom. At worst it was 6.6 times the measured one in SrBi₂Ta₂O₉ and 3.5 times in Sn₂P₂S₆, or 1.9 and 2.3 times other published values, which we took up only after seeing those misses. No measurement tests the barrier or the field."}, "notes": ["The polarisation is the change from the reference, a non-polar structure halfway to the reversed crystal, on the one branch that the Berry phase follows over 5 points of a path from there to the crystal, which are interpolated and not relaxed. It is the charge that this route carries, and one that moves other atoms, or turns whole molecules, can give another size or the opposite sign.", "The reference was relaxed with its symmetry held, and is given with its own axes, origin and order of sites.", "The shifts of the crystal's sites run from the reference to the crystal, and are measured from the mean of the O atoms.", "The reference is the top of the path. Another route could be easier.", "The ideal field comes from the path's steepest slope of the energy against the polarisation, with the whole crystal turning over at once. Real crystals switch at far lower fields, by moving the walls between domains, if they don't break down first.", "Of four far references that were found, DFT was given only the two that a learned potential, PET-OMat, chose after relaxing each itself. No value here is the potential's.", "The remaining notes are on the crystal's structure and ground state.", "The gap in r²SCAN is typically 20 to 30% too narrow, by our tests.", "r²SCAN can choose the wrong magnetic order, or give one to a crystal that really has none."], "caution": "Some of these results are doubtful; see the notes after them.", "structure": {"cell": {"a": 6.008, "c": 25.688}, "sites": [["Sr", "3a", 0, 0, 0], ["Sr", "3a", 0, 0, 0.1771], ["Sr", "3a", 0, 0, 0.5693], ["Gd", "3a", 0, 0, 0.3076], ["Gd", "3a", 0, 0, 0.4333], ["Gd", "3a", 0, 0, 0.7433], ["Gd", "3a", 0, 0, 0.8717], ["O", "9b", 0.0201, 0.6239, 0.0361], ["O", "9b", 0.0665, 0.3369, 0.9226], ["O", "9b", 0.0713, 0.732, 0.4825]], "relaxed_in": "r²SCAN", "starting_structure": "a guess, made by putting other elements into a known structure and scaling its cell"}, "values": {"spontaneous_polarisation_μC_per_cm2": 14.8, "switching_barrier_upper_bound_meV_per_atom": 3.8, "polar_well_depth_upper_bound_meV_per_atom": 3.8, "ideal_switching_field_upper_bound_MV_per_cm": 3.8, "its_components_along_the_axes_μC_per_cm2": {"c": -14.8}, "quanta_between_branches_μC_per_cm2": {"c": 154}, "shifts_along_the_polarisation_Å": {"Sr1": 0.07, "Sr2": 0.08, "Sr3": 0.57, "Gd1": 0.07, "Gd2": 0.1, "Gd3": 0.06, "Gd4": 0.03, "O1": -0.03, "O2": 0.06, "O3": -0.03}, "reference_band_gap_eV": 3.61, "reference_energy_above_the_crystal_meV_per_atom": 3.8, "reference_structure": {"space_group": "R32", "cell": {"a": 6.019, "c": 25.601}, "sites": [["Sr", "3a", 0, 0, 0], ["Sr", "6c", 0, 0, 0.4114], ["Gd", "6c", 0, 0, 0.1542], ["Gd", "6c", 0, 0, 0.2812], ["O", "9d", 0.4023, 0, 0], ["O", "18f", 0.0143, 0.614, 0.4436]]}}, "ground_state": {"method": "r²SCAN", "program": "dft", "energy_above_hull_meV_per_atom": 75, "magnetic_order": "ferrimagnetic", "kind_of_order_is_decided_in_this_method": false}, "notes_on_the_results": {"notes": ["The path has a gap at every point that was calculated.", "The search went on to far references, which take a large shear, or a shift of over 1.2 Å for some atom or 0.56 Å as a root mean square. Their paths' values are printed only for comparison, since a real crystal may well not switch by so long a route.", "A far one, in space group R-3, lies 35.9 meV per atom above the crystal. Its unrelaxed path's barrier is 224 meV per atom, and it carries 14.8 μC/cm².", "A far one, in space group P-1, lies 83.0 meV per atom above the crystal. Its unrelaxed path's barrier is 309 meV per atom, and it carries 14.8 μC/cm².", "The remaining notes are on the crystal's structure and ground state.", "The magnetic order is undecided, since the lowest states are too close to rank with confidence. Its opposed Gd moments are equal, as in an antiferromagnet, and it counts as ferrimagnetic only because no symmetry relates their sites."]}, "run_times": {"this_property": ["r²SCAN relaxation, 5 runs (16 atoms, spin-polarised): from 12 s (32 k-points, 6 steps) to 64 s (32 k-points, 15 steps) on 16 vCPUs (AMD EPYC), summing to 2.8 min.", "r²SCAN single point, 2 runs (16 atoms, spin-polarised): 18 s (196 k-points) and 98 s (144 k-points) on 16 vCPUs.", "r²SCAN single point with band energies, 6 runs (16 atoms, spin-polarised): from 25 s (196 k-points, bands at 26 k-points) to 82 s (144 k-points, bands at 144 k-points) on 16 vCPUs (AMD EPYC), summing to 4.9 min.", "r²SCAN single point with Berry-phase polarisation, 5 runs (16 atoms, 4×4×4 k-mesh, spin-polarised): 77 s to 1.8 min each on 4 vCPUs (AMD EPYC), summing to 7.7 min.", "r²SCAN single point with Berry-phase polarisation, 30 runs (16 atoms, spin-polarised): from 60 s to 2.9 min (both of those: 5×5×5 k-mesh) on 16 vCPUs (AMD EPYC), summing to 59 min.", "The learned potential PET-OMat, screening of polarisation-switching paths (16 atoms, 4 paths): 21 s on 4 vCPUs (AMD EPYC).", "Together these used 19 vCPU-hours."]}}